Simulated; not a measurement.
{"series": "on bare W(110): BL₃ dissociates at its bond to L", "what_changes": "the ligand L", "about": "These values are gathered from the members' own records, and the series may have further members that aren't given here. A pair of members is compared in the methods that have both. The methods disagree on it if two put it in opposite orders, each by more than any stated margin, and it's otherwise too close to tell if one is within that margin. Signs are counted likewise. A percentage is null where the mean size is within the margin. Agreement between methods doesn't show that they're right.", "quantities": [{"quantity": "the barrier from the lowest earlier minimum on the surface to the saddle, in eV", "methods_and_checks": ["Plane-wave PAW DFT on slabs in the DFT code, with no zero-point terms. A learned potential proposed the structures, r²SCAN+rVV10 converged them, and any other method is a single point on those. This sort of step missed our check against measurements. Against 10 barriers from the gas to the dissociation of H₂, CH₄ and NH₃ on elemental metals, derived from experiments, r²SCAN+rVV10 was off by 0.34 eV on average (55% of their mean size), and too low in 9. Of 24 differences over 0.3 eV between those cases, r²SCAN+rVV10 had the right sign in 24, and was off by 0.26 eV (35%) on average. Most of the references are for a rigid face, where ours relaxes. That of H₂ on Ru is on the way in from the gas, where ours is a later saddle. No precursor was checked. RPBE has no dispersion term, so can put a state that dispersion binds, as it does a large adsorbed molecule, far too high. The methods' agreement is therefore also counted without it."], "members": [{"member": "Cl", "r²SCAN+rVV10": 0.12, "rev-vdW-DF2": 0.12, "RPBE": 0.14}, {"member": "H (monomer)", "r²SCAN+rVV10": 0.33, "rev-vdW-DF2": 0.39, "RPBE": 0.32}], "agreement": {"margin": 0.03, "all methods but RPBE": {"on_each_member's_sign": {"agree": 2, "disagree": 0}, "on_each_pair's_order": {"agree": 1, "disagree": 0}}, "all methods": {"on_each_member's_sign": {"agree": 2, "disagree": 0}, "on_each_pair's_order": {"agree": 1, "disagree": 0}}, "rev-vdW-DF2 against r²SCAN+rVV10": {"on_each_member's_sign": {"agree": 2, "disagree": 0}, "on_each_pair's_order": {"agree": 1, "disagree": 0}, "mean_difference": 0.03, "mean_absolute_difference_as_percent_of_the_mean_size": 13.3, "mean_absolute_difference_in_changes_between_members_as_percent_of_their_mean_size": 28.6}, "RPBE against r²SCAN+rVV10": {"on_each_member's_sign": {"agree": 2, "disagree": 0}, "on_each_pair's_order": {"agree": 1, "disagree": 0}, "mean_difference": 0.005, "mean_absolute_difference_as_percent_of_the_mean_size": 6.7, "mean_absolute_difference_in_changes_between_members_as_percent_of_their_mean_size": 14.3}}}, {"quantity": "the largest rise on the whole way from the reactants to the products, any desorption included, in eV", "methods_and_checks": ["Plane-wave PAW DFT on slabs in the DFT code, with no zero-point terms. A learned potential proposed the structures, r²SCAN+rVV10 converged them, and any other method is a single point on those. This sort of step missed our check against measurements. Against 10 barriers from the gas to the dissociation of H₂, CH₄ and NH₃ on elemental metals, derived from experiments, r²SCAN+rVV10 was off by 0.34 eV on average (55% of their mean size), and too low in 9. Of 24 differences over 0.3 eV between those cases, r²SCAN+rVV10 had the right sign in 24, and was off by 0.26 eV (35%) on average. Most of the references are for a rigid face, where ours relaxes. That of H₂ on Ru is on the way in from the gas, where ours is a later saddle. No precursor was checked. RPBE has no dispersion term, so can put a state that dispersion binds, as it does a large adsorbed molecule, far too high. The methods' agreement is therefore also counted without it."], "members": [{"member": "Cl", "r²SCAN+rVV10": 0.12, "rev-vdW-DF2": 0.12, "RPBE": 0.14}, {"member": "H (monomer)", "r²SCAN+rVV10": 0.33, "rev-vdW-DF2": 0.39, "RPBE": 0.32}], "agreement": {"margin": 0.03, "all methods but RPBE": {"on_each_member's_sign": {"agree": 2, "disagree": 0}, "on_each_pair's_order": {"agree": 1, "disagree": 0}}, "all methods": {"on_each_member's_sign": {"agree": 2, "disagree": 0}, "on_each_pair's_order": {"agree": 1, "disagree": 0}}, "rev-vdW-DF2 against r²SCAN+rVV10": {"on_each_member's_sign": {"agree": 2, "disagree": 0}, "on_each_pair's_order": {"agree": 1, "disagree": 0}, "mean_difference": 0.03, "mean_absolute_difference_as_percent_of_the_mean_size": 13.3, "mean_absolute_difference_in_changes_between_members_as_percent_of_their_mean_size": 28.6}, "RPBE against r²SCAN+rVV10": {"on_each_member's_sign": {"agree": 2, "disagree": 0}, "on_each_pair's_order": {"agree": 1, "disagree": 0}, "mean_difference": 0.005, "mean_absolute_difference_as_percent_of_the_mean_size": 6.7, "mean_absolute_difference_in_changes_between_members_as_percent_of_their_mean_size": 14.3}}}, {"quantity": "the saddle's energy from the gas, in eV", "methods_and_checks": ["Plane-wave PAW DFT on slabs in the DFT code, with no zero-point terms. A learned potential proposed the structures, r²SCAN+rVV10 converged them, and any other method is a single point on those. This sort of step missed our check against measurements. Against 10 barriers from the gas to the dissociation of H₂, CH₄ and NH₃ on elemental metals, derived from experiments, r²SCAN+rVV10 was off by 0.34 eV on average (55% of their mean size), and too low in 9. Of 24 differences over 0.3 eV between those cases, r²SCAN+rVV10 had the right sign in 24, and was off by 0.26 eV (35%) on average. Most of the references are for a rigid face, where ours relaxes. That of H₂ on Ru is on the way in from the gas, where ours is a later saddle. No precursor was checked. RPBE has no dispersion term, so can put a state that dispersion binds, as it does a large adsorbed molecule, far too high. The methods' agreement is therefore also counted without it."], "members": [{"member": "Cl", "r²SCAN+rVV10": -2.23, "rev-vdW-DF2": -1.95, "RPBE": -0.71}, {"member": "H (monomer)", "r²SCAN+rVV10": -3.11, "rev-vdW-DF2": -2.74, "RPBE": -2.29}], "agreement": {"margin": 0.03, "all methods but RPBE": {"on_each_member's_sign": {"agree": 2, "disagree": 0}, "on_each_pair's_order": {"agree": 1, "disagree": 0}}, "all methods": {"on_each_member's_sign": {"agree": 2, "disagree": 0}, "on_each_pair's_order": {"agree": 1, "disagree": 0}}, "rev-vdW-DF2 against r²SCAN+rVV10": {"on_each_member's_sign": {"agree": 2, "disagree": 0}, "on_each_pair's_order": {"agree": 1, "disagree": 0}, "mean_difference": 0.325, "mean_absolute_difference_as_percent_of_the_mean_size": 12.2, "mean_absolute_difference_in_changes_between_members_as_percent_of_their_mean_size": 10.2}, "RPBE against r²SCAN+rVV10": {"on_each_member's_sign": {"agree": 2, "disagree": 0}, "on_each_pair's_order": {"agree": 1, "disagree": 0}, "mean_difference": 1.17, "mean_absolute_difference_as_percent_of_the_mean_size": 43.8, "mean_absolute_difference_in_changes_between_members_as_percent_of_their_mean_size": 79.5}}}, {"quantity": "the adsorption energy, in eV", "methods_and_checks": ["Plane-wave PAW DFT on slabs in the DFT code, with no zero-point terms. A learned potential proposed the structures, r²SCAN+rVV10 converged them, and any other method is a single point on those. This sort of step missed our check against measurements. Against 10 barriers from the gas to the dissociation of H₂, CH₄ and NH₃ on elemental metals, derived from experiments, r²SCAN+rVV10 was off by 0.34 eV on average (55% of their mean size), and too low in 9. Of 24 differences over 0.3 eV between those cases, r²SCAN+rVV10 had the right sign in 24, and was off by 0.26 eV (35%) on average. Most of the references are for a rigid face, where ours relaxes. That of H₂ on Ru is on the way in from the gas, where ours is a later saddle. No precursor was checked. RPBE has no dispersion term, so can put a state that dispersion binds, as it does a large adsorbed molecule, far too high. The methods' agreement is therefore also counted without it."], "members": [{"member": "Cl", "r²SCAN+rVV10": -2.35, "rev-vdW-DF2": -2.06, "RPBE": -0.85}, {"member": "H (monomer)", "r²SCAN+rVV10": -3.45, "rev-vdW-DF2": -3.13, "RPBE": -2.6}], "agreement": {"margin": 0.03, "all methods but RPBE": {"on_each_member's_sign": {"agree": 2, "disagree": 0}, "on_each_pair's_order": {"agree": 1, "disagree": 0}}, "all methods": {"on_each_member's_sign": {"agree": 2, "disagree": 0}, "on_each_pair's_order": {"agree": 1, "disagree": 0}}, "rev-vdW-DF2 against r²SCAN+rVV10": {"on_each_member's_sign": {"agree": 2, "disagree": 0}, "on_each_pair's_order": {"agree": 1, "disagree": 0}, "mean_difference": 0.305, "mean_absolute_difference_as_percent_of_the_mean_size": 10.5, "mean_absolute_difference_in_changes_between_members_as_percent_of_their_mean_size": 2.7}, "RPBE against r²SCAN+rVV10": {"on_each_member's_sign": {"agree": 2, "disagree": 0}, "on_each_pair's_order": {"agree": 1, "disagree": 0}, "mean_difference": 1.18, "mean_absolute_difference_as_percent_of_the_mean_size": 40.5, "mean_absolute_difference_in_changes_between_members_as_percent_of_their_mean_size": 59.1}}}, {"quantity": "the reaction energy, in eV", "methods_and_checks": ["Plane-wave PAW DFT on slabs in the DFT code, with no zero-point terms. A learned potential proposed the structures, r²SCAN+rVV10 converged them, and any other method is a single point on those. This sort of step missed our check against measurements. Against 10 barriers from the gas to the dissociation of H₂, CH₄ and NH₃ on elemental metals, derived from experiments, r²SCAN+rVV10 was off by 0.34 eV on average (55% of their mean size), and too low in 9. Of 24 differences over 0.3 eV between those cases, r²SCAN+rVV10 had the right sign in 24, and was off by 0.26 eV (35%) on average. Most of the references are for a rigid face, where ours relaxes. That of H₂ on Ru is on the way in from the gas, where ours is a later saddle. No precursor was checked. RPBE has no dispersion term, so can put a state that dispersion binds, as it does a large adsorbed molecule, far too high. The methods' agreement is therefore also counted without it."], "members": [{"member": "Cl", "r²SCAN+rVV10": -3.43, "rev-vdW-DF2": -3.02, "RPBE": -1.64}, {"member": "H (monomer)", "r²SCAN+rVV10": -3.85, "rev-vdW-DF2": -3.37, "RPBE": -2.87}], "agreement": {"margin": 0.03, "all methods but RPBE": {"on_each_member's_sign": {"agree": 2, "disagree": 0}, "on_each_pair's_order": {"agree": 1, "disagree": 0}}, "all methods": {"on_each_member's_sign": {"agree": 2, "disagree": 0}, "on_each_pair's_order": {"agree": 1, "disagree": 0}}, "rev-vdW-DF2 against r²SCAN+rVV10": {"on_each_member's_sign": {"agree": 2, "disagree": 0}, "on_each_pair's_order": {"agree": 1, "disagree": 0}, "mean_difference": 0.445, "mean_absolute_difference_as_percent_of_the_mean_size": 12.2, "mean_absolute_difference_in_changes_between_members_as_percent_of_their_mean_size": 16.7}, "RPBE against r²SCAN+rVV10": {"on_each_member's_sign": {"agree": 2, "disagree": 0}, "on_each_pair's_order": {"agree": 1, "disagree": 0}, "mean_difference": 1.39, "mean_absolute_difference_as_percent_of_the_mean_size": 38.0, "mean_absolute_difference_in_changes_between_members_as_percent_of_their_mean_size": 192.9}}}]}